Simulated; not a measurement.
{"formula": "LaGa2Ge2", "space_group": "I4/mmm", "property": "orbital make-up of the electronic states", "method": {"name": "r²SCAN, with Löwdin's projections of the states", "program": "our DFT code", "known_error": "In our tests on 61 crystals, our DFT code and VASP agreed within 0.05 eV on a centre and 1 point on a share nine times in ten, but another choice of orbitals often changes a share by 10 to 60% of itself, and typically moves a centre by 0.1 eV, or by 0.3 for an early metal's d and 0.7 for a metal's p."}, "notes": ["Our DFT code projects the states on free atoms' orbitals, made orthogonal by Löwdin's method, and our own script averages over energy, so counts and shares are approximate.", "A shell's centre is the mean energy of the middle 80% of its filled states, over all its element's atoms, and its marks are the means around their 10% and 90% points. Its count includes its share of the bonds, so a formally empty shell has one too.", "Energies are from the Fermi level, and states are counted down to −12 eV, or −17 for La 5d, Ga 4s, Ga 4p, Ge 4s and Ge 4p. A shell may have gaps between its marks, so its centre is a mean and needn't be a level. Weight in a distant band can pull a mark far out, and the centre too.", "Densities of states are of both spins, and are converged to about 5%, except beside narrow peaks and in dips. Those at the Fermi level are averaged over about 0.1 eV, so beside a steep edge they take in its tail.", "The rest of the states lies in shells that aren't named, such as most elements' outer s, or in no orbital, as between the atoms. Most metals' empty p shells aren't projected on, so their neighbours' counts and shares take in part of that weight.", "The d shell of La is wide enough to take in part of the neighbours' states, so its weight in the filled states and at the Fermi level can be too high.", "The f shell of La is empty in the free atom, so its count is mixed in from other states, and its weight in the filled states and at the Fermi level depends much on the projection."], "caution": "The crystal's structure or ground state is in some doubt; see the notes after the results.", "structure": {"cell": {"a": 4.786, "c": 9.264}, "sites": [["La", "2a", 0, 0, 0], ["Ga", "4e", 0, 0, 0.3656], ["Ge", "4d", 0, 0.5, 0.25]], "relaxed_in": "r²SCAN", "starting_structure": "a calculated one from the Open Quantum Materials Database"}, "values": {"filled_shells": {"La 5d": {"electrons_per_atom": 1.9, "centre_eV": -3.23, "lower_mark_eV": -8.9, "upper_mark_eV": -0.7}, "La 4f": {"electrons_per_atom": 0.2, "centre_eV": -1.53, "lower_mark_eV": -5.1, "upper_mark_eV": -0.2}, "Ga 4s": {"electrons_per_atom": 1.0, "centre_eV": -7.12, "lower_mark_eV": -10.9, "upper_mark_eV": -2.5}, "Ga 4p": {"electrons_per_atom": 2.1, "centre_eV": -4.21, "lower_mark_eV": -9.8, "upper_mark_eV": -1.1}, "Ge 4s": {"electrons_per_atom": 1.4, "centre_eV": -8.36, "lower_mark_eV": -11.2, "upper_mark_eV": -2.6}, "Ge 4p": {"electrons_per_atom": 2.6, "centre_eV": -3.29, "lower_mark_eV": -7.9, "upper_mark_eV": -0.8}}, "states_at_the_fermi_level_per_eV_per_atom": 0.38, "mean_states_per_eV_per_atom_in_ranges_from_the_fermi_level": {"−1.5 to 0 eV": 0.36, "−0.3 to 0 eV": 0.32, "0 to 0.3 eV": 0.36, "0 to 1.5 eV": 0.74}, "shares_at_the_fermi_level_percent": {"Ge 4p": 37, "Ga 4p": 20, "La 5d": 19, "Ga 4s": 8, "La 4f": 7, "Ge 4s": 4, "the rest": 5}, "states_at_the_fermi_level_per_eV_per_atom_of_its_element": {"La 5d": 0.35, "La 4f": 0.14, "Ga 4s": 0.078, "Ga 4p": 0.18, "Ge 4s": 0.037, "Ge 4p": 0.35}}, "ground_state": {"method": "r²SCAN", "program": "our DFT code", "energy_above_hull_meV_per_atom": 92, "magnetic_order": "none"}, "notes_on_the_results": {"notes": ["Within 1.5 eV of the Fermi level the density of states, per eV and atom and averaged over about 0.1 eV, is highest (2.42) at the upper end of that range. Within 1.5 eV of the Fermi level it is lowest (0.28) at −0.50 eV.", "The remaining notes are on the crystal's structure and ground state.", "Another structure of this formula, one built by analogy with a form of LaAl₂Ge₂, in space group P-3m1, lies 55 meV per atom below the crystal."]}, "run_times": {"this_property": ["Our DFT code, r²SCAN single point with density of states (5 atoms, 8×8×8 k-mesh, 16×16×16 k-mesh for the density of states): 44 s on 4 vCPUs (Intel Xeon)."]}}